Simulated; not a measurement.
{"formula": "Ti4Nb3Pd", "space_group": "Pmmm", "property": "magnetic moments under pressure", "method": {"name": "r²SCAN, from cells of slightly less and more volume with the shape and atoms relaxed, at 0 K", "program": "dft", "known_error": "In our tests of r²SCAN on three strongly magnetic metals, the net moment's fall with pressure was within 12% of the measured one in two of them, but three times too small in YFe₂, and in 29 crystals whose d ln m/d ln V was 1 or more, another meta-GGA found no magnetic order in half, and typically differed by a factor of two in the rest."}, "caution": "The crystal's structure or ground state is in some doubt; see the notes after the results.", "structure": {"cell": {"a": 3.25, "b": 4.544, "c": 9.152}, "sites": [["Ti", "1a", 0, 0, 0], ["Ti", "1c", 0, 0, 0.5], ["Ti", "2r", 0, 0.5, 0.2597], ["Nb", "1f", 0.5, 0.5, 0], ["Nb", "2s", 0.5, 0, 0.2509], ["Pd", "1h", 0.5, 0.5, 0.5]], "relaxed_in": "r²SCAN", "starting_structure": "a calculated one from the Alexandria database"}, "values": {"log_moment_slope_with_log_volume": 8.73, "hydrostatic_bulk_modulus_GPa": 131}, "ground_state": {"method": "r²SCAN", "program": "dft", "energy_above_hull_meV_per_atom": 66, "magnetic_order": "antiferromagnetic"}, "notes_on_the_results": {"notes": ["With 2% less and more volume (steps of 0.02 in ln V), and the shape and atoms relaxed, in the same magnetic order, the pressure changes by +2.72 and −2.54 GPa, which is a bulk modulus of 131 GPa. Each 1% of volume changes a by 0.41%, b by 0.28% and c by 0.32%.", "The integral of the spin density's size, which is 0.36 μB per atom, changes by −18.59% when squeezed and by +16.34% when stretched, so d ln m/d ln V is 8.73.", "The remaining notes are on the crystal's structure and ground state.", "DFT often gives a metal weak moments that the real one lacks, so this one's may not be real."]}, "run_times": {"this_property": ["r²SCAN relaxation in a fixed cell, 8 runs (16 atoms, 320 k-points, spin-polarised): from 44 s to 4.4 min (both of those: 3 steps) on 16 vCPUs, summing to 13 min."]}}